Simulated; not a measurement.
{"formula": "GaTaO4", "space_group": "P2/c", "property": "point defect", "of": {"defect": "O vacancy", "site": ["O", "4g", 0.229, 0.1139, 0.9206]}, "method": {"name": "DD-RSH-CAM supercell at one k-point, with the atoms relaxed from where r²SCAN left them after a search in PBEsol, and corrected for its size, with r²SCAN's changes of energy in a larger supercell of 192 atoms", "program": "VASP 6.6.1, with our DFT code for the band gap and the permittivities, and pydefect 0.10.1 for the correction", "known_error": "Seven anion vacancies' levels were 0.2 eV from measured ones on average; those tests had no larger supercell and no relaxation in the hybrid."}, "notes": ["VASP then relaxed the perfect cell and five of the defect's structures in DD-RSH-CAM, on the same lattice. The perfect cell's atoms moved by up to 0.02 Å, which gained 0.19 eV, and the defect's structures were given the same moves beforehand. The valence-band top is the perfect cell's highest level, moved by r²SCAN's step from its k-point to the true top. The gap of 6.35 eV is DD-RSH-CAM's by our DFT code on r²SCAN's structure, plus the 0.09 eV by which relaxing widened it at the cell's k-point. These values leave out spin–orbit coupling, which hardly changes the ground state's gap. DD-RSH-CAM's share of exact exchange falls from 100% at short range to 22% at long range, which is the inverse of the crystal's electronic permittivity, and is half way between at 0.3 Å. Where a band edge is made of d levels whose shell isn't full, DD-RSH-CAM's gap can be far too wide: by 1 to 3 eV in the monoxides from MnO to NiO (Liu et al., 2020, J. Phys.: Condens. Matter 32, 015502). In our tests it is 0.7 eV too wide in TiO₂, whose shell is empty, and in LiCoO₂, whose cobalt has no moment, it is 6.5 eV where HSE06 gives 4.2.", "An element's sites are numbered in the order in which the structure lists them.", "The remaining notes are on the crystal's structure and ground state.", "In a wide-gap oxide of Ti, V, Nb, Ta, Mo or W, the gap in r²SCAN is typically 0 to 15% below the measured edge of absorption, by our tests."], "caution": "Some of these results are doubtful; see the notes after them.", "structure": {"cell": {"a": 4.595, "b": 5.574, "c": 4.966, "beta": 90.53}, "sites": [["Ga", "2e", 0, 0.1617, 0.25], ["Ta", "2f", 0.5, 0.6797, 0.25], ["O", "4g", 0.229, 0.1139, 0.9206], ["O", "4g", 0.2718, 0.386, 0.4194]], "relaxed_in": "r²SCAN", "starting_structure": "a calculated one from the Materials Cloud three-dimensional crystals database, as copied in the data set Massive Atomic Diversity"}, "values": {"host_band_gap_eV": 6.35, "stable_charges": [2, 0, -1, -2], "transition_levels": [{"charges": "+2/0", "above_valence_band_eV": 4.52, "below_conduction_band_eV": 1.83}, {"charges": "0/-1", "above_valence_band_eV": 5.35, "below_conduction_band_eV": 1.0}, {"charges": "-1/-2", "above_valence_band_eV": 6.0, "below_conduction_band_eV": 0.36}]}, "ground_state": {"method": "r²SCAN", "program": "our DFT code", "energy_above_hull_meV_per_atom": 0, "magnetic_order": "none"}, "notes_on_the_results": {"notes": ["Charges from +2 to −2 were calculated, in a supercell of 96 atoms whose images lie 10.7 Å apart. There, at one mean-value k-point, away from Γ, VASP relaxed 29 defect structures with PBEsol, and then, with r²SCAN, the best at each charge that the defect held. A relaxation stops, often at its first step in the second functional, once it is predicted to gain under 4 meV more in the first or 8 meV in the second, and that gain is counted. One that runs out of steps may have up to 50 meV left. The size correction (after Kumagai and Oba) uses a static permittivity of 19 to 26 by axis. Each of two sites of O had its own search through the charges. The numbers here are for the site O1, on which the defect costs least in r²SCAN, to within 0.1 eV, in mid-gap.", "With r²SCAN, VASP also relaxed the states that are stable or nearly so in a larger supercell, of 192 atoms whose images lie 13.5 Å apart, and corrected them likewise. That changed their energies by −0.02 eV at +2, 0.00 eV at +1, 0.00 eV at 0, +0.02 eV at −1 and −0.01 eV at −2. DD-RSH-CAM wasn't run in that cell, and its energies at those charges are given the same changes.", "As the Fermi level rises through the gap, the defect's charge goes from +2 to 0, then −1, then −2. (+2/0) lies 4.52 eV above the valence-band top and 1.83 eV below the conduction-band bottom. It takes more than one electron at once (negative U), and there the charge +1 lies 0.13 eV higher. (0/−1) lies 5.35 eV above the valence-band top and 1.00 eV below the conduction-band bottom. (−1/−2) lies 6.00 eV above the valence-band top and 0.36 eV below the conduction-band bottom.", "Counting from the valence-band top, the study from r²SCAN's energies, in HSE06's gap of 5.1 eV, has (+2/0) at 3.61 eV; (0/−1) at 4.73 eV; (−1/−2) at 4.84 eV. That puts (+2/0) 1.53 eV, (0/−1) 0.41 eV and (−1/−2) 0.31 eV below HSE06's conduction-band bottom.", "At a charge of +2, its nearest Ta (at first 1.89 Å away) moves about 0.45 Å outwards, and its 2 nearest Ga (at first 1.98 to 2.05 Å away) move about 0.25 Å outwards. At a charge of 0, its nearest Ta (at first 1.89 Å away) moves about 0.1 Å outwards, and its 2 nearest Ga (at first 1.98 to 2.05 Å away) move by up to 0.1 Å outwards and 0.5 Å inwards. At a charge of −1, with one unpaired electron and 81% of the atoms' spin on one Ta, its nearest Ta (at first 1.89 Å away) moves about 0.05 Å outwards, and its 2 nearest Ga (at first 1.98 to 2.05 Å away) move by up to 0.1 Å outwards and 0.6 Å inwards. At a charge of −2, its nearest Ta (at first 1.89 Å away) moves about 0.35 Å inwards, and its 2 nearest Ga (at first 1.98 to 2.05 Å away) move about 0.3 Å inwards.", "The defect's own relaxation in DD-RSH-CAM gained 0.03 eV at +2, 0.03 eV at +1, 0.04 eV at 0, 0.22 eV at −1 and 0.05 eV at −2.", "The following capture's numbers are only for information, and aren't settled, since one of its two states isn't counted as stable. At a charge of 0 the defect can capture a hole from the valence-band top, which frees 4.39 eV. The atoms then move, by 5.7 amu^½ Å in mass-weighted distance, and give 1.89 eV to phonons, so the emission peaks at 2.51 eV. Of that relaxation, 0.37 eV is the correction for the cell's size, mostly for the ions' polarisation beyond it. The motion and its forces are only those within the cell. By the forces that set off that motion, the phonons' mean energy is 45 meV, and so the Huang–Rhys factor is 42. That makes the band 0.69 eV wide at half its height in the cold, and 0.82 eV at 300 K. The two states' parabolas cross 0.83 eV up, which is the classical barrier to capture without light. Any error in DD-RSH-CAM's gap passes into these energies. This capture is at the level (+1/0), 4.39 eV above the valence-band top and 1.96 eV below the conduction-band bottom. That isn't among the levels above, since the state at a charge of +1 misses being stable by 0.13 eV where it comes nearest. In that state, with one unpaired electron and 50% of the atoms' spin on one Ta and one Ga, its nearest Ta (at first 1.89 Å away) moves about 0.25 Å outwards, and its 2 nearest Ga (at first 1.98 to 2.05 Å away) move about 0.1 Å outwards.", "The levels on the other site are only for information, and are from r²SCAN's energies in the first supercell, counted from HSE06's valence-band top. On O2 it costs 0.17 eV more in mid-gap, and has (+2/0) at 3.40 eV; (0/−1) at 4.59 eV; (−1/−2) at 4.68 eV; (−2/−3) at 5.07 eV.", "In the study in r²SCAN, the last electron at a charge of −1 and −2 is bound hardly more deeply, if at all, than one that traps itself in the perfect crystal, which gains 0.27 eV with its self-interaction avoided. So it may belong or pass to the host, and those charges may not be stable."]}, "run_times": {"this_property": ["Our DFT code, r²SCAN DFPT permittivity and Born charges with their ground state (12 atoms, 72 k-points, further k-points of its own for the field's response): 9 s on 16 vCPUs (AMD EPYC).", "Our DFT code, RPA@r²SCAN dielectric matrix at one q-point with its ground state (12 atoms, 4 k-points, 1,142 empty bands, 150 eV screening cutoff): 16 s on 16 vCPUs (AMD EPYC).", "Our DFT code, DD-RSH-CAM single point (12 atoms, 48 k-points): 25 s on 16 vCPUs (AMD EPYC).", "Our DFT code, DD-RSH-CAM's screened stand-in single point with band energies (12 atoms, 48 k-points, bands at 11 k-points): 72 s on 16 vCPUs (AMD EPYC).", "Our DFT code, r²SCAN single point (12 atoms, 72 k-points): 7 s on 4 vCPUs (Intel Xeon 6975P-C).", "Our DFT code, HSE06 single point with band energies (12 atoms, 48 k-points, bands at 11 k-points): 92 s on 16 vCPUs (AMD EPYC).", "Our DFT code, r²SCAN single point with band energies (12 atoms, 160 k-points, bands at 4 k-points): 10 s on 4 vCPUs (AMD EPYC).", "Our DFT code, r²SCAN DFPT Γ-point phonons, permittivity and Born charges with their ground state (12 atoms, 72 k-points, further k-points of its own for the field's response): 22 s on 16 vCPUs (AMD EPYC).", "pydefect, finite-size charge corrections, 45 runs: 2 to 4 s each on 4 vCPUs, summing to 1.9 min.", "Its runs, timed or not, include those on the perfect crystal, and the semilocal search for the defect's structures."]}}